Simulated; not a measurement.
{"formula": "Cu2CoO4", "space_group": "Fd-3m", "property": "Bader charges", "method": {"name": "r²SCAN+U (U = 3 eV on Cu and 2.3 eV on Co), with Bader's analysis of the density", "program": "our DFT code", "known_error": "In our tests on over 100 crystals, our DFT code's and VASP's mean charges of an element differed by 0.01 e in the median, and by about 0.3 e at most, in perchlorates, where our DFT code's match a calculation with all the electrons."}, "notes": ["A Bader charge is not an oxidation state: in a salt it's usually smaller, and in an alloy it also counts how the atoms share the space.", "Our own script averages the atoms' charges, and gives any maximum of the density on a bond between two like atoms of a non-metal or metalloid to those atoms.", "Electrons between the atoms, as in an electride, count as an atom's unless the density has a maximum there.", "The remaining notes are on the crystal's structure and ground state.", "r²SCAN+U can choose the wrong magnetic order, or give one to a crystal that really has none."], "caution": "The crystal's structure or ground state is in some doubt; see the notes after the results.", "values": {"mean_charges_e": {"Cu": 1.41, "Co": 1.42, "O": -1.06}, "mean_basin_volumes_Å3": {"Cu": 7.6, "Co": 10.6, "O": 11.2}}, "structure": {"origin_choice": 2, "cell": {"a": 8.257}, "sites": [["Cu", "16c", 0, 0, 0], ["Co", "8b", 0.375, 0.375, 0.375], ["O", "32e", 0.2402, 0.2402, 0.2402]], "relaxed_in": "r²SCAN+U (U = 3 eV on Cu and 2.3 eV on Co)", "starting_structure": "a calculated one from the Open Quantum Materials Database"}, "ground_state": {"method": "r²SCAN+U", "program": "our DFT code", "energy_above_hull_meV_per_atom": 81, "magnetic_order": "ferrimagnetic"}, "notes_on_the_results": {"notes": ["The remaining notes are on the crystal's structure and ground state.", "The Co ions lie on a symmetry axis and, by a rough count from the net moment, may have their d level partly filled, and no run started from a Jahn–Teller distortion that alternates from ion to ion. So r²SCAN+U could have missed a gap that needs such a distortion, or an order of the orbitals or charges.", "The crystal comes out as a metal with its U, which suits insulators: a U favours moments, and an order of charges or orbitals that would open a gap can be missed."]}, "run_times": {"this_property": ["Our DFT code, r²SCAN+U single point with Bader charges (14 atoms, 9×9×9 k-mesh, spin-polarised): 55 s on 4 vCPUs (AMD EPYC)."]}}